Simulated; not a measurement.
{"fragment": "C2H4", "formula": "C2H4", "covered_by": "C*, 4 in the cell, or 4.0 a nm²", "face": "Rh(111)", "about": "Part of a network of reactions for the thermal atomic layer deposition of Rh on itself. The slab was cut from the crystal at rev-vdW-DF2's lattice (a = 3.811 Å), and is 6.6 Å thick, with its lowest 50% of atoms held. In rev-vdW-DF2's tests of this slab with Cl, CO and an adatom, a finer k-mesh than the energies' moved an energy of adsorption by up to 0.01 eV (0.6%), a wider cell (where the site was the same) by 0.04 eV (2.1%), and more held layers by 0.06 eV (3.0%), where the percentages are of those energies' mean size. The clean slab has no moment in rev-vdW-DF2, but r²SCAN+rVV10 has a magnetic state that is 3 meV an atom lower, which isn't used.", "method": "Plane-wave PAW DFT in our DFT code. rev-vdW-DF2 made the structures and vibrations, from starts that learned potentials proposed, and r²SCAN+rVV10, optB88-vdW and RPBE are single points on those structures. optB88-vdW is close kin to rev-vdW-DF2, so their agreement shows little. RPBE has no dispersion, so it binds large fragments too weakly, to the slab and to each other. A star marks what is adsorbed. Energies are electronic, with no zero-point energy unless they say so. PET-MAD ran with D3 dispersion. The slab is Rh64, with its lowest 32 atoms held, in a cell of 1.01 nm² by 22.5 Å, with a dipole correction. Its k-mesh is 2×2 shifted for structures and 3×3 shifted for energies, which are extrapolated from a Gaussian smearing of 0.2 eV. Each energy had a search for lower electronic states. rev-vdW-DF2's also tested for a magnet, and the other methods have spin only where it found one. In a bond or a structure the slab's atoms are marked (s) and the layer's (l), and z is from the slab's highest atom under the layer alone. Atoms count as bonded within 1.22 times the sum of their covalent radii plus 0.1 Å, and hollows of different stacking aren't told apart. Wavenumbers are with the slab held still, so by the reduced mass the stretch of a bond to one of its atoms is too low, by up to about half where that atom is much the lighter. The layer is held still too, so the stretch of a heavy atom's bond to one of its light atoms can be several times too low. The layer's copies are spectators, and whatever the equation names is added to them. Every structure has that same count, which stay whole on the slab but are arranged anew, and its energy is taken against the layer alone, as its own search arranged it, which needn't be the lowest way. What is added can squeeze the spectators into the rest of a small cell, which can cost more than on a wide face at this coverage. Only a metal atom that is added, bare or in a complex, may bond to spectators, and not if one of its ligands is their like. Any other bond to one counts as another species, and so as another step. Whether such a layer would form, or last at a process's temperature, isn't tested here.", "the_layer_alone_in_rev-vdW-DF2": {"copies_by_their_bonds": {"C to 3 Rh": 4}}, "known_errors": ["Against 9 binding energies of H, O and small molecules on Ru, Rh and Ir, derived from measurements, the mean absolute error was 0.33 eV (29% of the mean size) in rev-vdW-DF2, 0.49 (43%) in r²SCAN+rVV10, 0.33 (29%) in optB88-vdW and 0.29 (25%) in RPBE. In rev-vdW-DF2, all of them were too strong. RPBE's error is mostly that of NH₃ and two alkanes, which it binds too weakly or not at all. In rev-vdW-DF2, 7 differences between them of over 0.2 eV (0.61 on average) were 25% off, and 100% had the right sign. So rev-vdW-DF2 missed our pass mark (0.2 eV and 25%, with differences under 50% off and 85% right in sign). Trends between faces are barely tested. No measured case had a halogen, a precursor or a large ligand, or was on Mo or a compound.", "That check is of clean faces. Among spectators only two values were checked, water's binding among O on Ru and CO's barrier to burning among O on Rh (with 0.44 of a layer, against the measured 0.5), and the mean absolute error was 0.18 eV (20% of the mean size) in rev-vdW-DF2, 0.33 (37%) in r²SCAN+rVV10, 0.18 (21%) in optB88-vdW and 0.27 (30%) in RPBE. These are too few for a pass.", "A lower arrangement may exist. A fragment that is no step's reactant has seldom had such a start.", "Of 161 random states and tops on covered faces, a search twice as long from another seed found one lower by over 0.1 eV for 29 (18%), by 1.12 eV at most, and only a higher one for 25. It found one for 1 of the 2 that had none.", "In 14 random cases with no spin in the narrower cells, VASP's r²SCAN+rVV10 gave the saddles' heights over their two ends within 0.008 eV of this program's on average (1.0% of their mean size), and 0.04 eV at worst."], "search": "The learned potential PET-MAD relaxed 56 starts, and then 48 changes to the lowest. Another learned potential relaxed the lowest again. DFT relaxed 4 of the proposed structures.", "reaction": "C2H4(g) → C2H4*", "its_energy_eV": {"covered": {"rev-vdW-DF2": -1.11, "r²SCAN+rVV10": -1.31, "optB88-vdW": -1.11, "RPBE": -0.38, "range": "0.93 eV, 95% of their mean size (0.20 eV without RPBE)", "signs": "agree"}, "clean": {"rev-vdW-DF2": -1.26, "r²SCAN+rVV10": -1.49, "optB88-vdW": -1.23, "RPBE": -0.51}}, "rise_from_the_clean_face_eV": {"rev-vdW-DF2": 0.15, "r²SCAN+rVV10": 0.19, "optB88-vdW": 0.11, "RPBE": 0.13, "range": "0.08 eV, 55% of their mean size (0.08 eV without RPBE)", "signs": "agree"}, "in_rev-vdW-DF2": {"bonded": "C to 1 Rh (×2)", "bonded_on_the_clean_face": "C to 1 Rh (×2)", "bonds_to_the_slab_Å": {"C1–Rh(s)": [2.19], "C4–Rh(s)": [2.18]}, "own_bonds_Å": {"C1–H2": 1.09, "C1–H3": 1.09, "C1–C4": 1.41, "C4–H5": 1.09, "C4–H6": 1.09}, "bader_charge_e": 0.03, "bader_charges_e": {"C1": -0.09, "H2": 0.06, "H3": 0.05, "C4": -0.09, "H5": 0.06, "H6": 0.05}, "work_function_eV": {"the_layer_alone": 5.79, "with_it": 5.26}, "wavenumbers_cm-1": "65 97 108 316 412 654 805 870 928 950 1181 1190 1399 1465 3006 3009 3083 3105", "to_the_nearest_spectators_Å": ["H2–C(l) 3.08", "H5–C(l) 3.16", "H3–C(l) 3.32"], "structure_Å": "C1 0.00 0.00 2.27; H2 0.88 0.59 2.53; H3 -0.96 0.50 2.44; C4 0.06 -1.41 2.27; H5 1.00 -1.91 2.54; H6 -0.84 -1.99 2.46; Rh(s) 0.13 -0.72 0.21; C(l) 2.82 2.40 0.97; C(l) 1.50 -4.60 0.96; C(l) -3.90 0.03 0.97"}, "run_times": ["a search for a fragment's layers with the learned potential PET-MAD (78 atoms): 1,250 s on 16 vCPUs (AMD EPYC).", "anneals by molecular dynamics, and relaxations with a learned potential, and not DFT (68 atoms): 136 s on one shared H100.", "relaxations with a learned potential, and not DFT, 2 runs (68 to 74 atoms): 1 s each on one shared H100.", "rev-vdW-DF2 relaxation of a slab in our DFT code, 9 runs (68 to 74 atoms): 26 to 194 s each on 16 vCPUs (AMD EPYC, Intel Xeon).", "rev-vdW-DF2 single point on a slab in our DFT code, with a search for lower electronic states, 3 runs (68 to 74 atoms): 28 to 287 s each on 16 vCPUs (AMD EPYC).", "a search for a fragment's poses with the learned potential PET-MAD (70 atoms): 97 s on 16 vCPUs (AMD EPYC).", "a search for a fragment's poses among spectators with the learned potential PET-MAD (74 atoms): 222 s on 16 vCPUs (Intel Xeon).", "r²SCAN+rVV10 single point on a slab in our DFT code, with a search for lower electronic states, 2 runs (68 to 74 atoms): 116 to 464 s each on 16 vCPUs (AMD EPYC, Intel Xeon).", "optB88-vdW single point on a slab in our DFT code, with a search for lower electronic states, 2 runs (68 to 74 atoms): 49 to 58 s each on 16 vCPUs (AMD EPYC).", "RPBE single point on a slab in our DFT code, with a search for lower electronic states, 2 runs (68 to 74 atoms): 29 to 175 s each on 16 vCPUs (AMD EPYC, Intel Xeon).", "rev-vdW-DF2 force constants of an adsorbate by finite differences in our DFT code (74 atoms): 1,514 s on 16 vCPUs (Intel Xeon)."]}